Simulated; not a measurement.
{"formula": "Mg2ZnP2", "space_group": "P3m1", "property": "relaxed structure and formation energy", "method": {"name": "r²SCAN", "program": "dft", "known_error": "On compounds other than oxides and halides in our tests, it missed measured formation enthalpies by 0.06 eV per atom and volumes by 1.6% on average. Its competing phases and elements may have used any of our builds. Put on one zero, their energies agreed within 0.13 meV per atom in nine of ten, but about one magnetic run in fifty ended in another state."}, "notes": ["A learned potential took the relaxation's first steps, and DFT finished it. No distortion of lower symmetry was looked for, except any that an order of spins or orbitals brings, so the crystal may be unstable against one.", "The hull is built from a list of measured and predicted phases of these elements, in the same method. Most of those were relaxed by a learned potential and then loosely by DFT, which in a few left the potential's cell as it was.", "A label such as Mg1 counts that element's sites, in the structure's order.", "The formation energy is relative to hcp Mg, hcp Zn and black P (measured enthalpies usually start from red P or else from white P, which lies higher).", "Our list of phases has no other structure of this formula, so none was compared.", "The relaxed crystal is itself among the listed phases, one from the Materials Project.", "The gap in r²SCAN is typically 20 to 30% too narrow, by our tests."], "values": {"formation_energy_eV_per_atom": -0.64, "energy_above_hull_meV_per_atom": 15, "cohesive_energy_eV_per_atom": 2.97, "band_gap_eV": 1.37, "gap_is_direct": false, "least_direct_gap_eV": 1.89, "density_g_per_cm3": 3.19, "volume_Å3_per_atom": 18.29, "magnetic_order": "none", "dimensions_of_bonding": 3, "is_polar": true, "nearest_neighbours_Å": {"Zn–P": 2.44, "Mg–P": 2.48}, "neighbours": {"Mg1": "4 P (3 at 2.48 and 1 at 2.56 Å) and 3 Zn at 2.93 Å [MgP₄ tetrahedron]", "Mg2": "6 P (3 at 2.75 and 3 at 2.84 Å) [MgP₆ octahedron]", "Zn": "4 P (3 at 2.44 and 1 at 2.66 Å) and 3 Mg at 2.93 Å [ZnP₄ tetrahedron]", "P1": "3 Zn at 2.44 Å and 4 Mg (1 at 2.56 and 3 at 2.84 Å)", "P2": "6 Mg (3 at 2.48 and 3 at 2.75 Å) and 1 Zn at 2.66 Å"}, "shortest_distances_of_other_pairs_Å": {"Mg–Mg": 3.3}, "lowest_mixture_of_other_formulas": [{"formula": "Mg3P2", "space_group": "Ia-3", "share_of_atoms": 0.5, "formation_energy_eV_per_atom": -0.824, "structure_is_from": "the Materials Project"}, {"formula": "MgZn2P2", "space_group": "P-3m1", "share_of_atoms": 0.5, "formation_energy_eV_per_atom": -0.487, "structure_is_by_analogy": true}], "energy_above_that_mixture_meV_per_atom": 15}, "structure": {"cell": {"a": 4.015, "c": 6.551}, "sites": [["Mg", "1a", 0, 0, 0], ["Mg", "1b", "1/3", "2/3", 0.3596], ["Zn", "1c", "2/3", "1/3", 0.7272], ["P", "1a", 0, 0, 0.6099], ["P", "1c", "2/3", "1/3", 0.1335]], "relaxed_in": "r²SCAN", "before_relaxation": {"source": "a calculated one from the Materials Project", "space_group": "P3m1", "cell": {"a": 4.014, "c": 6.544}, "sites": [["Mg", "1a", 0, 0, 0], ["Mg", "1b", "1/3", "2/3", 0.3601], ["Zn", "1c", "2/3", "1/3", 0.7273], ["P", "1a", 0, 0, 0.6093], ["P", "1c", "2/3", "1/3", 0.1326]]}}, "notes_on_the_results": {"notes": ["Through its 4 P, Mg1 shares edges with 3 Mg and 3 Zn, and corners with 12 Mg (Mg–P–Mg 108 to 168°). Through its 6 P, Mg2 shares edges with 9 Mg and 3 Zn, and corners with 6 Mg (Mg–P–Mg 125 to 168°) and 6 Zn. Through its 4 P, Zn shares edges with 6 Mg, and corners with 6 Mg and 6 Zn (Zn–P–Zn 111°).", "No moments survive from a start with parallel spins.", "The band gap is indirect, from Γ to a point near k = (0.43, 0, 0.35). The least direct gap lies at Γ. Here k is in the reciprocal axes of the conventional cell."]}, "run_times": {"relaxation_and_ground_state": ["The learned potential PET-MAD, first guess at the structure, which DFT may not use (5 atoms): 10 s on 4 vCPUs (AMD EPYC).", "r²SCAN single point, 2 runs (5 atoms): 10 s (144 k-points, spin-polarised) and 15 s (450 k-points) on 4 vCPUs.", "r²SCAN relaxation (5 atoms, 144 k-points, 4 steps): 7 s on 4 vCPUs (Intel Xeon 6975P-C).", "r²SCAN single point with band energies, 3 runs (5 atoms, 144 k-points): from 4 s (bands at 104 k-points) to 5 s (bands at 15 k-points) on 4 vCPUs, summing to 13 s.", "Together these used 3.7 vCPU-minutes."]}}